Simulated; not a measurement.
{"material": "amorphous SiO₂/largely crystalline HfO₂ with an oxide layer of 75% Dy and 25% Lu", "family": "dipole layers between amorphous silica and largely crystalline hafnia", "design": {"dopant": "Dy", "codopant": "Lu", "share": 25}, "added_cations_1e14_per_cm2": {"Dy": 5.44, "Lu": 1.81}, "method": "Learned potentials made this structure. NEP89 quenched the two films, and PET-MAD relaxed them, and then, with every mass set to 25 u, melted the middle of the stack at 5000 K, held it at 3200 K for 4.5 ps, cooled it to 1400 K in 9 ps and then to 100 K, and relaxed it. r²SCAN in our DFT code at 500 eV (PAW, Γ point, dipole correction) then relaxed it for up to 12 steps, towards 0.12 eV/Å. Atoms tagged 0 stayed where the potentials put them, and those tagged 2 moved as one body. The undoped stacks' and crystalline oxides' values were calculated beforehand in our DFT code, with the same PAW files. A threshold shift is the vacuum step of a blank, which is the same stack with a layer of HfO₂, less this stack's. The learned potential is poor for open 4f shells, so it melted Y in place of Dy, and only the DFT relaxation tells the two apart. There Dy is trivalent, with its 4f electrons held in the core, so their levels are left out of the gap.", "check_against_measurements": "This method missed its check: for six elements, differences between mean shifts were 0.32 V off, where 0.25 was allowed and predicting no change gives 0.44. That supports a large change's direction, and not its size. The other quantities are unchecked. Measured with Dy alone, in other stacks: about −0.25 V from a 1 nm cap, of which an unknown share reached the interface (Van Elshocht et al., Journal of Vacuum Science and Technology B 27, 209, 2009). No measured shift was compared for Lu.", "limits": "There is no silicon channel, gate metal or fixed charge, and the layer was put at the interface by hand. The potentials have no explicit long-range electrostatics. PET-MAD's energies favour large dipoles more than r²SCAN's do, so it probably exaggerates differences between layers. The slab's free faces can set its gap. The melt's height is fixed by an assumed volume for each oxide, which the added thickness mostly repeats.", "note": "This is one small glass. Its step scatters from glass to glass by 0.6 to 1.2 V, depending on the layer, so only the mean of many is a prediction. A state's shares are as our DFT code divides it among the atoms, and another division would give other shares.", "caution": "Some of these results are doubtful; see the notes after them.", "zero_of_the_shifts": "The blank only adds HfO₂ to HfO₂, which should shift nothing, yet its vacuum step lies 0.26 ± 0.05 V from that of the stack with no layer, for an unknown cause. So the zero of these shifts is unsure by about that much, and those from the blank were mostly more negative than the measured ones.", "threshold_shift_of_all_cells_V": {"mean": -0.38, "standard_error": 0.07, "cells": 128, "mean_from_the_stack_with_no_layer": -0.116}, "r2SCAN": {"vacuum_step_hafnia_less_silica_eV": -2.655, "slab_gap_eV": 3.143, "highest_filled_state_shares": {"O": 0.94, "Si": 0.04, "Hf": 0.0, "Dy": 0.0, "Lu": 0.02}, "lowest_empty_state_shares": {"O": 0.4, "Si": 0.0, "Hf": 0.6, "Dy": 0.0, "Lu": 0.0}, "threshold_shift_V": 0.711, "largest_force_left_eV_per_angstrom": 0.25, "dopants": {"Dy": {"effective_coordination_number": 5.21, "oxygen_bond_angstrom": 2.264, "share_of_its_oxygens_on_Si": 0.69, "share_of_its_oxygens_on_Hf": 0.5}, "Lu": {"effective_coordination_number": 5.37, "oxygen_bond_angstrom": 2.227, "share_of_its_oxygens_on_Si": 0.83, "share_of_its_oxygens_on_Hf": 0.25}}, "Si_O_Si_bridges": 35, "oxygens_on_one_Si": 27, "O_O_bonds": 0}, "structure_from_the_learned_potentials": {"cell_angstrom": [10.5, 10.5, 29.0], "elements": "O O O O O Si Si O Si Si Si Si O O O O O O Si O O O Si O Si Si O Si Si O O O O O O Si O O O O Si O O O O Si Si Si O O O Si Si Si O O O O O O O Si O O O Si O O Si Si O O Hf Hf O Hf Hf O Hf O O O O O Hf O O O O Hf O O Hf Hf Hf Hf Hf O Hf O O Hf Hf O O O O O O O O Hf O O Hf O Hf O O O O O Hf O O Hf O O O O O Hf O O O O Hf O Hf O O O Hf O O O Dy O O Lu O Lu O Dy Dy O O Dy Dy O O O O Dy", "tags": "11100010101011010011110001001100010111001110101101010011110111000111000021212112221112111112212111112221211122222222222121111112212221112112122211111111111111111111", "positions_angstrom": [[7.391, 0.583, 9.91], [1.226, 7.856, 9.549], [1.272, 6.513, 13.528], [3.056, 2.138, 5.19], [9.836, 2.84, 7.482], [6.588, 8.017, 8.439], [0.015, 6.932, 12.527], [6.633, 6.939, 7.235], [2.739, 8.258, 9.234], [5.746, 5.693, 6.747], [4.274, 2.774, 11.139], [9.728, 3.36, 5.928], [9.491, 9.705, 10.407], [0.128, 8.024, 15.638], [7.892, 8.933, 8.284], [1.306, 0.264, 11.263], [4.562, 0.267, 6.357], [6.863, 2.815, 7.422], [4.663, 8.592, 11.758], [0.782, 2.77, 11.962], [7.045, 0.047, 12.623], [6.263, 7.126, 9.724], [1.737, 2.535, 6.023], [1.404, 1.349, 7.099], [3.181, 6.99, 6.602], [1.067, 6.209, 9.858], [0.522, 5.616, 8.431], [4.098, 9.515, 7.223], [4.049, 6.486, 15.832], [1.903, 0.496, 13.976], [2.936, 9.624, 8.375], [5.341, 8.984, 8.113], [10.031, 4.957, 6.053], [9.744, 0.186, 12.986], [1.696, 6.51, 6.201], [1.452, 1.87, 10.812], [2.448, 5.574, 10.327], [9.401, 10.377, 16.249], [3.284, 7.019, 8.237], [5.412, 4.876, 8.108], [10.444, 9.975, 11.7], [0.455, 1.882, 9.544], [5.381, 7.254, 12.325], [1.871, 3.975, 6.792], [2.935, 2.279, 10.257], [6.883, 3.196, 5.828], [7.922, 3.303, 15.656], [0.136, 9.347, 16.55], [3.531, 8.483, 6.101], [4.486, 4.329, 11.741], [0.426, 2.668, 5.067], [9.083, 5.456, 18.793], [5.512, 3.273, 8.222], [0.095, 1.511, 8.055], [10.471, 6.201, 11.078], [5.516, 9.581, 10.829], [0.437, 8.537, 12.352], [9.126, 6.704, 13.357], [6.562, 4.777, 5.698], [5.274, 1.509, 11.659], [3.313, 2.462, 12.607], [8.549, 10.162, 9.146], [9.449, 0.382, 7.957], [4.343, 6.039, 6.022], [8.344, 2.953, 5.22], [6.394, 0.376, 11.214], [5.329, 3.074, 9.782], [3.6, 8.019, 10.604], [0.892, 5.282, 6.893], [4.426, 1.811, 5.98], [4.299, 2.592, 7.403], [5.72, 2.302, 5.132], [7.43, 1.713, 23.503], [0.478, 2.656, 19.769], [2.177, 0.569, 23.922], [0.282, 8.132, 19.831], [3.929, 1.72, 23.502], [5.671, 9.413, 20.35], [3.748, 0.912, 13.716], [2.174, 5.823, 23.93], [0.427, 2.973, 21.924], [9.177, 8.262, 23.871], [3.847, 2.563, 15.071], [5.36, 6.555, 16.855], [3.728, 2.745, 19.736], [5.682, 0.569, 23.925], [2.22, 4.065, 20.248], [5.622, 3.92, 20.198], [6.61, 1.795, 18.654], [5.034, 1.956, 16.52], [6.823, 8.474, 14.995], [0.425, 5.498, 22.115], [3.925, 6.973, 23.5], [8.158, 0.794, 17.71], [9.178, 9.63, 22.393], [5.446, 5.396, 18.519], [7.388, 8.445, 19.762], [7.534, 4.835, 18.554], [7.545, 3.079, 19.743], [5.996, 6.945, 19.686], [9.175, 5.821, 23.933], [0.426, 1.716, 23.503], [5.678, 9.634, 22.397], [3.869, 8.058, 15.461], [5.677, 5.825, 23.929], [2.227, 9.048, 20.121], [4.19, 9.024, 18.064], [1.077, 6.455, 19.367], [7.43, 0.248, 22.105], [5.676, 3.011, 23.877], [9.178, 3.008, 23.885], [2.176, 9.636, 22.394], [2.174, 8.264, 23.866], [0.426, 8.224, 21.913], [7.428, 6.97, 23.502], [0.426, 0.251, 22.107], [9.177, 4.38, 22.41], [7.436, 2.97, 21.924], [5.673, 8.265, 23.872], [2.637, 5.885, 16.431], [3.928, 8.225, 21.914], [1.096, 3.357, 18.088], [2.035, 5.138, 18.257], [3.669, 6.261, 19.109], [0.968, 3.959, 14.658], [5.569, 9.16, 16.411], [9.158, 1.715, 19.447], [7.432, 8.22, 21.915], [3.926, 5.497, 22.117], [2.053, 1.436, 19.9], [3.93, 0.251, 22.109], [5.677, 4.385, 22.407], [2.179, 3.01, 23.877], [9.124, 9.373, 20.326], [9.4, 4.323, 20.058], [8.641, 2.633, 16.985], [0.425, 6.972, 23.499], [3.992, 3.978, 18.106], [4.144, 8.076, 19.812], [9.176, 0.564, 23.923], [1.596, 9.991, 16.263], [7.429, 5.497, 22.116], [2.174, 4.383, 22.406], [3.929, 2.973, 21.92], [10.046, 5.446, 17.523], [6.341, 3.376, 16.074], [2.017, 8.747, 14.315], [8.432, 2.244, 14.486], [4.453, 0.136, 15.58], [8.03, 0.042, 14.362], [8.243, 4.841, 15.168], [4.596, 5.887, 10.285], [7.192, 9.337, 17.981], [6.804, 6.574, 13.944], [0.227, 2.079, 13.862], [6.716, 0.602, 16.214], [4.0, 1.429, 18.198], [2.96, 4.329, 13.663], [2.467, 10.393, 18.226], [0.231, 9.246, 18.179], [3.837, 9.423, 12.903], [8.918, 6.955, 19.431], [4.569, 5.656, 14.547], [10.315, 5.715, 15.268]]}, "structure_after_r2SCAN": {"cell_angstrom": [10.5, 10.5, 29.0], "elements": "O O O O O Si Si O Si Si Si Si O O O O O O Si O O O Si O Si Si O Si Si O O O O O O Si O O O O Si O O O O Si Si Si O O O Si Si Si O O O O O O O Si O O O Si O O Si Si O O Hf Hf O Hf Hf O Hf O O O O O Hf O O O O Hf O O Hf Hf Hf Hf Hf O Hf O O Hf Hf O O O O O O O O Hf O O Hf O Hf O O O O O Hf O O Hf O O O O O Hf O O O O Hf O Hf O O O Hf O O O Dy O O Lu O Lu O Dy Dy O O Dy Dy O O O O Dy", "tags": "11100010101011010011110001001100010111001110101101010011110111000111000021212112221112111112212111112221211122222222222121111112212221112112122211111111111111111111", "positions_angstrom": [[7.615, 0.629, 9.998], [1.362, 7.8, 9.663], [1.653, 6.304, 13.396], [3.056, 2.138, 5.19], [9.836, 2.84, 7.482], [6.588, 8.017, 8.439], [0.332, 6.725, 12.499], [6.633, 6.939, 7.235], [2.842, 8.249, 9.258], [5.746, 5.693, 6.747], [4.276, 2.654, 11.116], [9.728, 3.36, 5.928], [9.6, 9.531, 10.367], [0.697, 7.65, 15.569], [7.892, 8.933, 8.284], [1.465, 0.076, 11.11], [4.562, 0.267, 6.357], [6.863, 2.815, 7.422], [5.038, 8.389, 11.624], [0.831, 2.522, 11.968], [7.103, 0.357, 12.789], [6.28, 7.086, 9.697], [1.737, 2.535, 6.023], [1.404, 1.349, 7.099], [3.181, 6.99, 6.602], [1.198, 6.133, 9.818], [0.522, 5.616, 8.431], [4.098, 9.515, 7.223], [4.722, 6.156, 15.648], [2.399, 0.189, 13.868], [2.936, 9.624, 8.375], [5.341, 8.984, 8.113], [10.031, 4.957, 6.053], [9.999, -0.012, 12.905], [1.696, 6.51, 6.201], [1.5, 1.718, 10.766], [2.592, 5.467, 10.198], [9.988, 10.021, 16.117], [3.284, 7.019, 8.237], [5.412, 4.876, 8.108], [10.647, 9.753, 11.606], [0.457, 1.827, 9.55], [5.665, 7.021, 12.21], [1.871, 3.975, 6.792], [2.963, 2.189, 10.22], [6.883, 3.196, 5.828], [8.508, 2.996, 15.923], [0.733, 9.002, 16.415], [3.531, 8.483, 6.101], [4.53, 4.175, 11.763], [0.426, 2.668, 5.067], [9.869, 4.928, 18.634], [5.512, 3.273, 8.222], [0.095, 1.511, 8.055], [10.647, 6.017, 11.061], [6.054, 9.4, 10.904], [0.673, 8.342, 12.302], [9.487, 6.42, 13.378], [6.562, 4.777, 5.698], [5.254, 1.307, 11.504], [3.397, 2.257, 12.61], [8.636, 10.108, 9.156], [9.449, 0.382, 7.957], [4.343, 6.039, 6.022], [8.344, 2.953, 5.22], [6.606, 0.375, 11.264], [5.337, 3.086, 9.787], [3.836, 8.007, 10.545], [0.892, 5.282, 6.893], [4.426, 1.811, 5.98], [4.299, 2.592, 7.403], [5.72, 2.302, 5.132], [8.177, 1.142, 23.248], [1.223, 2.086, 19.542], [2.924, -0.001, 23.668], [1.024, 7.637, 19.594], [4.676, 1.149, 23.248], [6.388, 8.774, 20.108], [4.242, 0.702, 13.539], [2.921, 5.252, 23.676], [1.173, 2.402, 21.669], [9.924, 7.692, 23.617], [4.515, 2.338, 14.88], [6.053, 6.209, 16.621], [4.475, 2.216, 19.519], [6.428, -0.002, 23.671], [2.962, 3.546, 19.995], [6.357, 3.384, 19.881], [7.35, 0.981, 18.899], [5.538, 1.67, 16.413], [7.294, 8.332, 14.735], [1.171, 4.928, 21.861], [4.671, 6.402, 23.245], [8.771, 0.142, 17.748], [9.924, 9.06, 22.139], [6.227, 4.787, 18.099], [8.091, 7.815, 19.526], [8.312, 4.44, 18.394], [8.313, 2.534, 19.424], [6.712, 6.345, 19.356], [9.921, 5.25, 23.678], [1.173, 1.145, 23.248], [6.425, 9.063, 22.143], [4.435, 7.712, 15.288], [6.423, 5.254, 23.675], [2.964, 8.535, 19.913], [4.832, 8.49, 17.872], [1.941, 6.025, 19.137], [8.176, -0.323, 21.85], [6.423, 2.441, 23.623], [9.925, 2.437, 23.631], [2.923, 9.066, 22.139], [2.92, 7.693, 23.611], [1.173, 7.654, 21.658], [8.174, 6.399, 23.248], [1.173, -0.32, 21.853], [9.923, 3.809, 22.156], [8.183, 2.4, 21.669], [6.42, 7.695, 23.617], [3.364, 5.392, 16.166], [4.674, 7.654, 21.659], [1.88, 2.744, 17.849], [2.72, 4.6, 17.997], [4.444, 5.62, 18.774], [1.455, 3.666, 14.646], [6.11, 8.884, 16.25], [9.968, 1.102, 19.305], [8.178, 7.649, 21.661], [4.673, 4.927, 21.862], [2.811, 0.899, 19.739], [4.677, -0.32, 21.855], [6.424, 3.815, 22.153], [2.926, 2.44, 23.623], [9.8, 8.834, 20.079], [10.191, 3.771, 19.844], [9.088, 2.233, 17.291], [1.172, 6.401, 23.245], [4.683, 3.346, 17.782], [4.862, 7.434, 19.552], [9.922, -0.006, 23.669], [2.2, 9.618, 16.107], [8.176, 4.926, 21.862], [2.921, 3.813, 22.152], [4.676, 2.402, 21.666], [10.916, 4.91, 17.418], [6.911, 3.169, 16.438], [2.549, 8.459, 14.157], [8.963, 1.947, 14.747], [4.975, -0.139, 15.419], [8.405, -0.138, 14.308], [8.861, 4.491, 15.44], [4.7, 5.697, 10.231], [7.871, 8.756, 17.754], [7.191, 6.44, 13.706], [0.743, 1.761, 13.894], [7.241, 0.28, 16.273], [4.762, 0.84, 18.067], [3.447, 4.096, 13.786], [3.151, 9.885, 18.072], [0.888, 8.885, 18.038], [4.282, 9.206, 12.818], [9.741, 6.425, 19.265], [5.274, 5.355, 14.356], [10.806, 5.411, 15.183]]}, "notes_on_the_results": {"known_limit": "Where our DFT code holds a lanthanide's 4f shell in the core, it uses pslibrary's PAW files with an added f projector. That projector was set by agreement with VASP, so a repeat in VASP isn't wholly independent. "}, "run_times": ["melt and quench of 2 cells with the learned potential PET-MAD, 64 runs (164 atoms): 1,991 to 6,834 s each on 4 vCPUs (AMD EPYC, Intel Xeon).", "r²SCAN relaxation in our DFT code, 128 runs (164 atoms): 151 to 884 s each on 16 vCPUs (AMD EPYC, Intel Xeon).", "HSE06 single point in our DFT code, 4 runs (164 atoms): 485 to 964 s each on 16 vCPUs (AMD EPYC, Intel Xeon)."]}